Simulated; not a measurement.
{"formula": "CaPdAl", "space_group": "Pbcm", "property": "electric field gradients and quadrupole couplings", "method": {"name": "r²SCAN", "program": "dft", "known_error": "In our tests on 74 crystals, 83 quadrupole couplings of various elements lay typically 10% from the measured ones, and within 25% four times in five, though small ones can be far off."}, "notes": ["The gradients are for atoms at rest. Vzz is the tensor's principal value of largest size. A coupling is the size of eQVzz/h, for the isotope's tabulated quadrupole moment Q (Stone, IAEA, INDC(NDS)-0833, 2021)."], "caution": "Some of these results are doubtful; see the notes after them.", "values": {"sites": {"Ca": {"Vzz_1e21_V_per_m2": -2.54, "asymmetry": 0.45, "isotope": "43Ca", "quadrupole_coupling_size_MHz": 2.51, "highest_NQR_line_MHz": 0.527}, "Pd": {"Vzz_1e21_V_per_m2": null}, "Al": {"Vzz_1e21_V_per_m2": -2.2, "asymmetry": 0.46, "Vzz_axis": "at 19° to its shortest bond (to Pd)", "isotope": "27Al", "quadrupole_coupling_size_MHz": 7.79, "highest_NQR_line_MHz": 2.25}}}, "structure": {"cell": {"a": 5.707, "b": 7.858, "c": 5.578}, "sites": [["Ca", "4d", 0.1371, 0.0993, 0.25], ["Pd", "4d", 0.3729, 0.476, 0.25], ["Al", "4c", 0.6045, 0.25, 0]], "relaxed_in": "r²SCAN", "starting_structure": "a calculated one from the Materials Project"}, "ground_state": {"method": "r²SCAN", "program": "dft", "energy_above_hull_meV_per_atom": 0, "magnetic_order": "none"}, "notes_on_the_results": {"notes": ["In 10²¹ V/m², Vzz comes out as +8.54 (asymmetry 0.07) at Pd. That isn't given as a value, since it's what is left of large parts that cancel, on which our codes have disagreed.", "By Löwdin's projections, Al's p orbital along the axis of Vzz holds 0.88 electrons, and the two across it 0.79 each on average. These counts move charge from anions to cations, so they compare only between sites with like neighbours, and to about 0.03 electron. So small an imbalance says little about the gradient.", "At Ca, a coarser mesh of k-points may change the gradient by up to a quarter, or by 0.04 × 10²¹ V/m² where it is small."]}, "run_times": {"this_property": ["r²SCAN single point with electric field gradients (12 atoms, 768 k-points): 16 s on 16 vCPUs (Intel Xeon).", "r²SCAN single point with electric field gradients (12 atoms, 350 k-points): 17 s on 4 vCPUs (AMD EPYC).", "r²SCAN single point (12 atoms, 350 k-points): 24 s on 4 vCPUs (AMD EPYC).", "Together these used 7.0 vCPU-minutes."]}}